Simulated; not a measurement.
{"formula": "AgCdInS3", "space_group": "Cm", "property": "Seebeck coefficient against doping and temperature", "of": {"carriers": "holes"}, "method": {"name": "Boltzmann equation at a constant relaxation time, on r²SCAN's bands with spin–orbit coupling and without rVV10", "program": "The DFT code and BoltzTraP2 26.3.1", "known_error": "In our tests on 18 doped crystals with gaps under 1 eV in r²SCAN, it missed 76 measured coefficients by 24 μV/K in the median, and nine in ten by under 100."}, "notes": ["BoltzTraP2 interpolated the bands from 489 k-points that symmetry leaves distinct, and misses further points near the edges by about 1 meV.", "Each mass is that of one parabolic band with as many holes and the same conductivity or Seebeck coefficient. Those are of the holes alone, and count the undoped crystal's own among them.", "While one sign of carrier conducts, the coefficient depends on how the relaxation time changes with energy, and not on its length. The second set of values has scattering in proportion to the density of states, which in doped crystals missed measurements by more, nearly always falling short, and sometimes had the wrong sign.", "The highest power factor is sought among the dopings of 10¹⁷ to 10²¹ per cm³ that give the coefficient the carriers' own sign, and leave the Fermi level within 0.5 eV of the gap.", "Doping only moves the Fermi level in the static crystal's bands, which is crude at 10²¹ per cm³. Phonon drag and polarons are left out, and whether the crystal can be so doped or so heated isn't calculated.", "The remaining notes are on the crystal's structure and ground state.", "r²SCAN+rVV10 puts Cu's and Ag's filled d levels too high, so such a compound's gap is typically 0.6 to 1.1 eV too narrow, and can close."], "caution": "Some of these results are doubtful; see the notes after them.", "structure": {"cell": {"a": 13.647, "b": 4.076, "c": 5.87, "beta": 115.59}, "sites": [["Ag", "2a", 0, 0, 0], ["Cd", "2a", 0.3358, 0, 0.3373], ["In", "2a", 0.6627, 0, 0.6511], ["S", "2a", 0.167, 0, 0.9073], ["S", "2a", 0.5004, 0, 0.2547], ["S", "2a", 0.829, 0, 0.5848]], "relaxed_in": "r²SCAN+rVV10", "starting_structure": "a calculated one, made by putting other elements into a structure from the Materials Project or the Crystallography Open Database and relaxing it with the learned potential PET-OMat"}, "values": {"net_doping_per_cm3": [1e+18, 1e+19, 1e+20, 1e+21], "seebeck_coefficient_microvolt_per_K": {"300 K": [589, 391, 193, 38], "600 K": [587, 451, 254, 75], "900 K": [-107, 414, 291, 105]}, "seebeck_coefficient_with_scattering_by_density_of_states_microvolt_per_K": {"300 K": [572, 374, 178, 16], "600 K": [-273, 401, 232, 47], "900 K": [-339, -255, 238, 77]}, "seebeck_coefficient_by_axis_microvolt_per_K": {"best conducting": {"300 K": [590, 391, 193, 39], "600 K": [623, 453, 256, 78], "900 K": [107, 457, 294, 107]}, "second": {"300 K": [586, 388, 191, 27], "600 K": [505, 442, 245, 49], "900 K": [-267, 308, 272, 77]}, "third": {"300 K": [596, 398, 202, 36], "600 K": [-258, 436, 264, 91], "900 K": [-404, -266, 322, 216]}}, "conductivity_over_relaxation_time_1e18_per_ohm_m_s": {"300 K": [0.034, 0.34, 3.3, 26], "600 K": [0.032, 0.31, 3.0, 24], "900 K": [0.17, 0.3, 2.7, 22]}, "conductivity_over_relaxation_time_by_axis_1e18_per_ohm_m_s": {"best conducting": {"300 K": [0.086, 0.86, 8.5, 68], "600 K": [0.081, 0.79, 7.7, 64], "900 K": [0.26, 0.74, 6.9, 59]}, "second": {"300 K": [0.015, 0.14, 1.4, 10], "600 K": [0.014, 0.13, 1.2, 8.9], "900 K": [0.13, 0.13, 1.0, 7.5]}, "third": {"300 K": [0.00074, 0.0075, 0.075, 0.68], "600 K": [0.0021, 0.0074, 0.072, 0.63], "900 K": [0.11, 0.027, 0.075, 0.73]}}, "undoped_seebeck_coefficient_microvolt_per_K": {"600 K": -322, "900 K": -218}, "undoped_seebeck_coefficient_with_scattering_by_density_of_states_microvolt_per_K": {"600 K": -472, "900 K": -311}, "undoped_seebeck_coefficient_by_axis_microvolt_per_K": {"best conducting": {"600 K": -119, "900 K": -62}, "second": {"600 K": -438, "900 K": -311}, "third": {"600 K": -533, "900 K": -377}}, "undoped_conductivity_over_relaxation_time_1e18_per_ohm_m_s": {"600 K": 0.018, "900 K": 0.21}, "undoped_conductivity_over_relaxation_time_by_axis_1e18_per_ohm_m_s": {"best conducting": {"600 K": 0.024, "900 K": 0.28}, "second": {"600 K": 0.016, "900 K": 0.18}, "third": {"600 K": 0.015, "900 K": 0.17}}, "undoped_carriers_of_each_sign_per_cm3": {"600 K": 9.3e+16, "900 K": 1.2e+18}, "fermi_level_below_the_valence_band_top_eV": {"300 K": [-0.12, -0.06, 0.01, 0.18], "600 K": [-0.28, -0.17, -0.04, 0.16], "900 K": [-0.42, -0.29, -0.1, 0.15]}, "conductivity_mass_in_electron_masses": {"300 K": [0.84, 0.84, 0.84, 1.1], "600 K": [0.92, 0.92, 0.93, 1.2], "900 K": [1.0, 1.0, 1.0, 1.3]}, "seebeck_mass_in_electron_masses": {"300 K": [2.1, 2.1, 1.9, 1.3], "600 K": [1.7, 1.7, 1.6, 1.3], "900 K": [1.5, 1.5, 1.5, 1.3]}, "highest_power_factor_over_relaxation_time_1e10_W_per_m_K2_s": {"300 K": 13, "600 K": 23, "900 K": 31}, "doping_at_that_power_factor_per_cm3": {"300 K": 1e+20, "600 K": 3e+20, "900 K": 4e+20}, "seebeck_coefficient_at_that_power_factor_microvolt_per_K": {"300 K": 170, "600 K": 174, "900 K": 176}, "gap_of_these_bands_eV": 0.6}, "ground_state": {"method": "r²SCAN+rVV10", "program": "dft", "energy_above_hull_meV_per_atom": 20, "magnetic_order": "none"}, "notes_on_the_results": {"notes": ["The undoped crystal's own electrons and holes change the coefficient by 10 μV/K or more up to 10¹⁸ per cm³ at 600 K and up to 10¹⁹ at 900 K, and the second set's often at heavier doping and lower temperature too. Those values, of which some even have their sign reversed, hang on the gap, and on giving electrons and holes the same relaxation time. r²SCAN usually makes a gap too narrow. HSE06 gives these bands a gap of 1.25 eV.", "The bands have a gap of 0.60 eV, against a gap of 0.61 eV without spin–orbit coupling.", "Within 0.3 eV of their top, the valence bands have maxima at the zone-boundary point k = (1, 0, 0) (one valley). Here k is in the reciprocal axes of the conventional cell. Valleys with a barrier of under 15 meV between them count as one.", "The undoped values hang on the gap, and the coefficient above all on the assumption that electrons and holes have the same relaxation time. At 600 K they hold only for a perfect crystal, since a real one's defects can outnumber so few carriers. At 300 K the gap is too wide for the sums to give them.", "The values without an axis are for grains of all orientations side by side. In so low a symmetry the axes are the conductivity's principal ones, which are found anew at each doping and temperature. It can conduct under 5% as well along the third as it does at best, so the coefficient there is of little use, and a few carriers of the other sign can set it."]}, "run_times": {"this_property": ["r²SCAN single point, 2 runs (6 atoms): 6 s (64 k-points) and 18 s (243 k-points) on 4 vCPUs (Intel Xeon).", "r²SCAN single point with band energies, 2 runs (6 atoms, 144 k-points): 10 s (bands at 10 k-points) and 29 s (bands at 283 k-points) on 4 vCPUs (Intel Xeon).", "r²SCAN+SOC single point with band energies, 4 runs (6 atoms, 135 k-points): from 16 s (bands at 70 k-points) to 44 s (bands at 157 k-points) on 16 vCPUs (AMD EPYC), summing to 1.8 min.", "BoltzTraP2, band interpolation and Boltzmann transport (6 atoms, 8 bands, 489 irreducible k-points): 22 s on 4 vCPUs (Intel Xeon).", "BoltzTraP2, band interpolation and search for valleys (6 atoms, 8 bands, 489 irreducible k-points): 19 s on 4 vCPUs (Intel Xeon).", "Together these used 36 vCPU-minutes."]}}